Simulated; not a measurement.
{"formula": "GaTeF", "space_group": "Pm", "property": "point defect", "of": {"defect": "Co on Ga's site", "site": ["Ga", "1b", 0.1374, 0.5, 0.5249]}, "method": {"name": "r²SCAN+rVV10 supercell at one k-point, searched from several starting structures in PBEsol, corrected for its size, and set against HSE06's band edges", "program": "VASP 6.6.1, with our DFT code for the band edges and the permittivity, and pydefect 0.10.1 for the correction", "known_error": "Twenty-nine levels of Ti to Cu, nearly all in tetrahedral semiconductors, were 0.2 eV from measured ones on average, but both in gaps of over 3.5 eV were 0.8 too high; formation energies were 0.5 eV off for Schottky and Frenkel pairs, nearly all in halides, and a like calculation of neutral oxygen vacancies was 0.8 eV off."}, "notes": ["Charges from +2 to −2 were calculated, in a supercell of 48 atoms whose images lie 10.5 Å apart. There, at one mean-value k-point, away from Γ, VASP relaxed 27 defect structures with PBEsol, and then, with r²SCAN+rVV10, the best at each charge that the defect held. A relaxation stops, often at its first step in the second functional, once it is predicted to gain under 4 meV more in the first or 8 meV in the second, and that gain is counted. One that runs out of steps may have up to 50 meV left. The size correction (after Kumagai and Oba) uses a static permittivity of 6.1 to 15.0 by axis. Of two sites it is on the one that is lowest at a charge of 0, by 0.18 eV in PBEsol. Its other charges were started only there, and on another site its levels may differ.", "The remaining notes are on the crystal's structure and ground state.", "The gap in r²SCAN+rVV10 is typically 20 to 30% too narrow, by our tests.", "With spin–orbit coupling a gap in r²SCAN+rVV10 is usually too narrow, so it needn't be nearer the real one than the gap without."], "caution": "Some of these results are doubtful; see the notes after them.", "structure": {"cell": {"a": 5.238, "b": 4.129, "c": 6.545, "beta": 105.33}, "sites": [["Ga", "1a", 0, 0, 0], ["Ga", "1b", 0.1374, 0.5, 0.5249], ["Te", "1a", 0.8468, 0, 0.3501], ["Te", "1b", 0.2873, 0.5, 0.9383], ["F", "1a", 0.6996, 0, 0.7894], ["F", "1b", 0.4294, 0.5, 0.433]], "relaxed_in": "r²SCAN+rVV10", "starting_structure": "a calculated one from the Alexandria database"}, "values": {"host_band_gap_eV": 2.88, "stable_charges": [1, 0, -1, -2], "transition_levels": [{"charges": "+1/0", "above_valence_band_eV": 0.3, "below_conduction_band_eV": 2.58}, {"charges": "0/-1", "above_valence_band_eV": 0.67, "below_conduction_band_eV": 2.21}, {"charges": "-1/-2", "above_valence_band_eV": 2.77, "below_conduction_band_eV": 0.11}], "formation_energy_with_fermi_level_at_valence_band_top_eV": {"+2": 2.14, "+1": 1.55, "0": 1.85, "-1": 2.52, "-2": 5.29}, "formation_energy_with_fermi_level_in_mid_gap_eV": 1.08, "growth_for_these_energies": {"favours_the_defect": "most", "chemical_potentials_from_elements_at_0_K_eV": {"Co": -0.19, "Ga": -0.67}, "in_equilibrium_with": ["the phases into which the crystal would decompose, in its place", "solid Ga₂Te₃ from the Materials Project", "solid CoTe₂ from the Materials Project", "solid Ga₇Te₁₀ from the Materials Project"]}, "unpaired_electrons": {"+1": 1, "0": null, "-1": 3, "-2": 2}, "capture_of_a_carrier": {"charge_before": 0, "captures": "electron", "zero_phonon_line_eV": 2.21, "relaxation_energy_eV": 0.49, "mean_phonon_energy_meV": 28, "huang_rhys_factor": 17.4, "classical_barrier_to_nonradiative_capture_eV": 1.53, "emission_peak_if_radiative_eV": 1.73, "emission_width_at_300_K_eV": 0.39}}, "ground_state": {"method": "r²SCAN+rVV10", "program": "our DFT code", "energy_above_hull_meV_per_atom": 112, "magnetic_order": "none"}, "notes_on_the_results": {"notes": ["Aligned by the mean electrostatic potential, HSE06's valence-band top lies 0.23 eV below r²SCAN+rVV10's, and its conduction-band bottom 0.24 eV above r²SCAN+rVV10's, whose gap is 2.41 eV with the supercell's settings. These values leave out spin–orbit coupling, which narrows the ground state's gap by 0.24 eV. Unless it is said below, a deep level stays put while those edges move, so its depth changes by that edge's shift.", "At a charge of 0, with two unpaired electrons and 84% of the atoms' spin on one Co, it has 1 F at 1.76 Å and 3 Te at 2.52 to 2.57 Å, where Ga had 1 F at 1.79 Å and 3 Te at 2.61 to 2.64 Å. At a charge of −1, with three unpaired electrons and 89% of the atoms' spin on one Co, it has 1 F at 1.80 Å and 3 Te at 2.61 Å, where Ga had 1 F at 1.79 Å and 3 Te at 2.61 to 2.64 Å. At a charge of +1, with one unpaired electron and 70% of the atoms' spin on one Co, it has 1 F at 1.75 Å and 3 Te at 2.50 to 2.57 Å, where Ga had 1 F at 1.79 Å and 3 Te at 2.61 to 2.64 Å. At a charge of −2, with two unpaired electrons and 92% of the atoms' spin on one Co, it has 1 F at 1.87 Å and 3 Te at 2.54 Å, where Ga had 1 F at 1.79 Å and 3 Te at 2.61 to 2.64 Å, and lies 0.3 Å off the site.", "These energies put the crystal 112 meV per atom above its competing phases of other formulas, so it is taken as level with them, which narrows the chemical potentials' range or fixes them.", "At a charge of 0 the defect can capture an electron from the conduction-band bottom, which frees 2.21 eV. The atoms then move, by 6.3 amu^½ Å in mass-weighted distance, and give 0.49 eV to phonons, so the emission peaks at 1.73 eV. Of that relaxation, 0.15 eV is the correction for the cell's size, mostly for the ions' polarisation beyond it. The motion and its forces are only those within the cell. By the forces that set off that motion, the phonons' mean energy is 28 meV, and so the Huang–Rhys factor is 17. That makes the band 0.27 eV wide at half its height in the cold, and 0.39 eV at 300 K. The two states' parabolas cross 1.5 eV up, which is the classical barrier to capture without light. Any error in HSE06's gap passes into these energies. Stiff modes rule the phonons' mean energy, so the Huang–Rhys factor is a lower bound. This isn't the light of a transition within Co's own d or f shells, which wasn't calculated. In our tests in GaN, this method's emission peaks were 0.15 to 0.9 eV too low.", "Where Co has a partly filled d or f shell, its levels are less sure, since r²SCAN misplaces such a shell. The spin isn't settled, since with four unpaired electrons the charge of 0 lies only about 0.01 eV higher than with two. That near the conduction-band bottom, and at so high a charge, (−1/−2) may not lie in the gap at all, given the error of the correction for the cell's size.", "F₂ is taken as no richer than at 1000 K and 1 bar, and all else is at 0 K. With the Fermi level less than 0.36 eV below the conduction-band bottom its energy is below zero, so it would form until it had pushed the Fermi level back. No growth is in equilibrium with so unstable a crystal. Its own atoms' chemical potentials are on average 0.11 eV higher than those that are used, and one element's may be many times that, which would shift the formation energies, but not the levels.", "The level (−1/−2) lies inside r²SCAN's own conduction band, and would leave the gap if it moved with that edge to HSE06's. An electron that might trap itself beside it wasn't sought. Only the nearest neighbours are listed, so longer bonds may be left out. HSE06 often makes so wide a gap too narrow, by a few tenths of an eV or, in the widest, by over 2 eV, so levels may lie further from one edge or both than is given, and one just inside the true gap may be missed. The edges' error also passes into the formation energies of charged states, and of those with a shallow or localised carrier.", "The remaining notes are on the crystal's structure and ground state.", "The crystal's relaxation moved far from the starting structure."]}, "run_times": {"this_property": ["Our DFT code, r²SCAN single point, 2 runs (6 atoms): 7 s (72 k-points) and 14 s (280 k-points) on 4 vCPUs (AMD EPYC).", "Our DFT code, r²SCAN single point with band energies, 5 runs (6 atoms): from 7 s (72 k-points, bands at 10 k-points) to 14 s (150 k-points, bands at 4 k-points) on 4 vCPUs, summing to 47 s.", "Our DFT code, HSE06 single point with band energies (6 atoms, 72 k-points, bands at 3 k-points): 42 s on 16 vCPUs (AMD EPYC).", "Our DFT code, r²SCAN DFPT Γ-point phonons, permittivity and Born charges with their ground state (6 atoms, 120 k-points, further k-points of its own for the field's response): 24 s on 16 vCPUs (AMD EPYC).", "pydefect, finite-size charge corrections, 31 runs: 2 to 4 s each on 4 vCPUs, summing to 68 s.", "Its runs, timed or not, include those on the perfect crystal, and any on an element, but not those behind its hull of competing phases."]}}